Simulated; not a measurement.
{"formula": "LaMn2C3", "space_group": "Cmcm", "property": "altermagnetism and spin splitting", "method": {"name": "r²SCAN", "program": "dft", "known_error": "Its classing of a given order agreed with a second analysis for all 137 antiferromagnets in our tests, so it is as sure as the calculated order and structure."}, "notes": ["The remaining notes are on the crystal's structure and ground state.", "r²SCAN can give a metal moments that are too large, or that the real one lacks, and can choose the wrong order."], "values": {"is_altermagnet": false, "largest_spin_moment_within_a_sphere_μB": 1.62, "best_other_order_less_best_altermagnet_meV_per_magnetic_atom": -150}, "structure": {"cell": {"a": 6.535, "b": 9.781, "c": 4.902}, "sites": [["La", "4c", 0, 0.2073, 0.25], ["Mn", "8e", 0.31, 0, 0], ["C", "4c", 0, 0.5825, 0.25], ["C", "8g", 0.1076, 0.9242, 0.25]], "relaxed_in": "r²SCAN", "starting_structure": "a calculated one from the Alexandria database"}, "ground_state": {"method": "r²SCAN", "program": "dft", "energy_above_hull_meV_per_atom": 130, "magnetic_order": "antiferromagnetic"}, "notes_on_the_results": {"notes": ["In the calculated order, spins are parallel out to 4.90 Å, and opposed in all of the Mn–Mn pairs at 4.95 Å and in none at 5.49 Å. The real crystal's pattern can be another.", "It isn't an altermagnet, since a translation takes one spin's atoms to the other's, which makes the two spins' bands the same at every k-point. Of the orders that were searched, the best altermagnet lies 150 meV per Mn higher. That compares the best order of each sort on the structure and k-points of the search's rougher runs, and so leaves out what each gains by relaxing."]}}